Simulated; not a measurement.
{"formula": "CdPdF6", "space_group": "R-3", "property": "Seebeck coefficient against doping and temperature", "of": {"carriers": "holes"}, "method": {"name": "Boltzmann equation at a constant relaxation time, on HSE06's bands with spin–orbit coupling, as our own script fitted them to its levels and r²SCAN's", "program": "The DFT code and BoltzTraP2 26.3.1", "known_error": "In our only tests with gaps over 1 eV in r²SCAN, on three oxides and TiCoSb, whose gaps reach 2.2 eV, it fell short of all 14 measured coefficients, typically by a third."}, "notes": ["BoltzTraP2 interpolated the bands from 148 k-points that symmetry leaves distinct, and misses further points near the edges by about 1 meV.", "Each mass is that of one parabolic band with as many holes and the same conductivity or Seebeck coefficient.", "The values without an axis are for grains of all orientations side by side.", "While one sign of carrier conducts, the coefficient depends on how the relaxation time changes with energy, and not on its length. The second set of values has scattering in proportion to the density of states, which in doped crystals missed measurements by more, nearly always falling short, and sometimes had the wrong sign.", "Doping only moves the Fermi level in the static crystal's bands, which is crude at 10²¹ per cm³. Phonon drag and polarons are left out, and whether the crystal can be so doped or so heated isn't calculated.", "The remaining notes are on the crystal's structure and ground state.", "In our tests on compounds of Rh, Ir, Pd, Pt or Au with oxygen or a halogen, the gap in r²SCAN was typically 30 to 50% narrower than HSE06's, which may itself be too wide."], "caution": "Some of these results are doubtful; see the notes after them.", "values": {"net_doping_per_cm3": [1e+18, 1e+19, 1e+20, 1e+21], "seebeck_coefficient_microvolt_per_K": {"300 K": [776, 578, 380, 190], "600 K": [833, 635, 436, 237], "900 K": [862, 664, 466, 267]}, "seebeck_coefficient_with_scattering_by_density_of_states_microvolt_per_K": {"300 K": [709, 510, 314, 130], "600 K": [801, 603, 405, 211], "900 K": [850, 652, 454, 257]}, "seebeck_coefficient_by_axis_microvolt_per_K": {"a": {"300 K": [778, 580, 382, 192], "600 K": [835, 636, 438, 239], "900 K": [864, 665, 467, 268]}, "c": {"300 K": [774, 576, 378, 187], "600 K": [830, 632, 434, 235], "900 K": [861, 662, 464, 265]}}, "conductivity_over_relaxation_time_1e18_per_ohm_m_s": {"300 K": [0.0059, 0.059, 0.59, 5.4], "600 K": [0.0037, 0.037, 0.37, 3.4], "900 K": [0.0026, 0.026, 0.26, 2.5]}, "conductivity_over_relaxation_time_by_axis_1e18_per_ohm_m_s": {"a": {"300 K": [0.0052, 0.052, 0.52, 4.8], "600 K": [0.0033, 0.033, 0.33, 3.1], "900 K": [0.0023, 0.023, 0.23, 2.2]}, "c": {"300 K": [0.0074, 0.074, 0.73, 6.7], "600 K": [0.0045, 0.045, 0.45, 4.2], "900 K": [0.0031, 0.031, 0.31, 3.0]}}, "fermi_level_below_the_valence_band_top_eV": {"300 K": [-0.17, -0.11, -0.05, 0.01], "600 K": [-0.41, -0.29, -0.17, -0.05], "900 K": [-0.66, -0.48, -0.3, -0.12]}, "conductivity_mass_in_electron_masses": {"300 K": [4.7, 4.8, 4.8, 5.2], "600 K": [7.6, 7.6, 7.7, 8.2], "900 K": [11, 11, 11, 11]}, "seebeck_mass_in_electron_masses": {"300 K": [8.9, 8.9, 8.9, 8.8], "600 K": [6.9, 6.9, 6.9, 6.6], "900 K": [5.8, 5.8, 5.8, 5.6]}, "highest_power_factor_over_relaxation_time_1e10_W_per_m_K2_s": {"300 K": 20, "600 K": 19, "900 K": 17}, "doping_at_that_power_factor_per_cm3": {"300 K": 1e+21, "600 K": 1e+21, "900 K": 1e+21}, "seebeck_coefficient_at_that_power_factor_microvolt_per_K": {"300 K": 190, "600 K": 237, "900 K": 267}, "gap_of_these_bands_eV": 4.08}, "structure": {"cell": {"a": 5.085, "c": 14.476}, "sites": [["Cd", "3a", 0, 0, 0], ["Pd", "3b", 0, 0, 0.5], ["F", "18f", 0.0217, 0.3673, 0.0892]], "relaxed_in": "r²SCAN", "starting_structure": "a calculated one from the Materials Project"}, "ground_state": {"method": "r²SCAN", "program": "dft", "energy_above_hull_meV_per_atom": 0, "magnetic_order": "none"}, "notes_on_the_results": {"notes": ["The bands are r²SCAN's, corrected by a fit to HSE06's own levels at 48 k-points. Near the edges the fit misses a point that is left out of it by about 2 meV, on average.", "The bands have a gap of 4.08 eV, against a gap of 2.36 eV in r²SCAN with spin–orbit coupling.", "Within 0.3 eV of their top, the valence bands have maxima at the zone-boundary point k = (0, 0.5, 1) (3 valleys), at Γ (one valley, 0.04 eV lower), at Γ (one valley, 0.15 eV lower) and at a point near k = (0.31, 0.14, 1.27) (6 valleys, 0.25 eV lower). Here k is in the reciprocal axes of the conventional cell. Valleys with a barrier of under 15 meV between them count as one.", "The highest power factor is sought among the dopings of 10¹⁷ to 10²¹ per cm³ that give the coefficient the carriers' own sign, and leave the Fermi level within 0.5 eV of the gap. At 300, 600 and 900 K it is still rising at one of those limits."]}, "run_times": {"this_property": ["r²SCAN+SOC single point with band energies, 3 runs (8 atoms, 98 k-points): from 8 s (bands at 26 k-points) to 14 s (bands at 87 k-points) on 16 vCPUs (AMD EPYC), summing to 34 s.", "r²SCAN+SOC single point with band energies (8 atoms, 98 k-points, bands at 10 k-points): 17 s on 4 vCPUs (Intel Xeon).", "Gaussian-process model of a hybrid's correction to the bands, 3 runs: 1 s each on 4 vCPUs (Intel Xeon), summing to 3 s.", "HSE06+SOC single point with band energies, 2 runs (8 atoms, 50 k-points, light settings): 54 s (bands at 17 k-points) and 64 s (bands at 21 k-points) on 16 vCPUs (AMD EPYC).", "BoltzTraP2, band interpolation and Boltzmann transport (8 atoms, 7 bands, 148 irreducible k-points): 6 s on 4 vCPUs (Intel Xeon).", "BoltzTraP2, band interpolation and search for valleys (8 atoms, 7 bands, 148 irreducible k-points): 2 s on 4 vCPUs (Intel Xeon).", "Together these used 42 vCPU-minutes."]}}